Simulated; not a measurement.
{"series": "O₂ molecules in amorphous In–Ga–Zn oxides with Ga:Zn = 1:2", "what_changes": "In's share of the cations, and the rate of cooling where the members' names differ in it", "about": "These values are gathered from the members' own records, and the series may have further members that aren't given here. A pair of members is compared in the methods that have both. The methods disagree on it if two put it in opposite orders, each by more than any stated margin, and it's otherwise too close to tell if one is within that margin. Signs are counted likewise. A percentage is null where the mean size is within the margin. Agreement between methods doesn't show that they're right.", "quantities": [{"quantity": "the mean over sites of the barrier of the lowest hop found at charge 0 (O₂ moves to another place), in eV", "methods_and_checks": ["Plane-wave PAW DFT in our DFT code, in periodic amorphous cells of about 72 metal atoms that a learned potential quenched and r²SCAN relaxed. r²SCAN found the structures, and the hybrids are single points there. DD-PBE0 has 1/ε∞ of exact exchange, and HISS is a double range-separated hybrid. Each site is an O that was chosen beside its cell's widest void. \"HSE06, relaxed\" is no single point, but has each structure converged again in HSE06. At each charge DFT relaxed starting structures about the site. Where a first round of those gave a form of the wanted sort, with an even number of electrons, a learned potential proposed more. The lowest form of that sort was taken, which needn't be the lowest in the cell. Where hops were searched, it then settled, step by step, into any lower minimum that it reaches with its charge kept, either over less than 0.2 eV or, if that minimum is no hop away, by a way no higher than its lowest hop. The film wasn't annealed about it. The two added O stay bonded: as a molecule at 0, a superoxide at −1 and a peroxide at −2. Unlike other even forms, the molecule was relaxed with spin, as a triplet, and has to keep at least 1.4 of its spin of 2 on its own atoms. Two separate added O may lie lower, and so may the charge −4, as two oxide ions. The first starts lay within about 3.5 Å of the chosen O, and were followed wherever they relaxed to. No dispersion correction was added, which would lower a molecule's energy in the film. Its turning and rattling are treated as harmonic vibrations, which is crude in a wide void. A hop moves the defect by over 1.5 Å, or changes which anions are bonded to each other. It keeps its charge all the way, and in r²SCAN has a barrier back of at least 0.15 eV. Ways on which the charge leaves for a band weren't aimed at, and don't count. A hop may only cross the void that it's in, and leaving that can take several times as much, so the lowest doesn't show how mobile it is. It starts beside its cell's widest void, so the barriers to leaving that are probably higher than those between narrower places. Only the triplet's moves to other voids were aimed at, and at most sites only to those in which the molecule has at least 1.6 of its spin. That shuts out narrow voids, and any where it shares its spin with the film's O. A way counts if it keeps 1.4 at every minimum, though it may have less at a saddle. Splitting, or bonding to the film's O as a singlet, may be easier. A hop's barrier is r²SCAN's highest saddle over the start, with no zero-point energy or correction for images. Where it has several, those within 0.1 eV of that one were tested too, and some lower ones, as where its prefactor is large. Its rate adds the waiting time over any of them that lengthens the wait by a quarter or more in some method. An untested one may still be the slowest. A rate is along that one way, and counts no time in any minimum but the start. A hop's end may fall further. A single hop may be undone, so these aren't the activation energies of diffusion. A hop is a site's lowest of its sort in r²SCAN, even where the defect would sooner ionise. A site has no value where none of that sort was converged, and may have none where its search suggests a lower one, so those that have one needn't be typical. Nor has it one in a method in which the hop is shallow, with a filled level at its start or a counted saddle over the conduction edge or within 0.3 eV of it. Of a site's hops that end with the same sort of bonds among anions, only the lowest counts, and none does where a lower way was left unjoined. Two sites that lead to one form and hop count once. The methods share their sites, so they can agree on a difference that is only the sites' scatter. At 14 sites of seven such defects in two compositions, r²SCAN's search was repeated with about twice the starts and paths. Two, of F and Cl in an O's place, found lower starts and hadn't ended. Of the others' 14 lowest barriers, eight stayed within 0.05 eV, and six fell, by 3 to 23%, so a lower hop is often missed. Converged again in cells four times as large, in r²SCAN at the lower cutoff, 13 barriers moved by 0.06 eV (root mean square; 4% of their mean), and one of them by about 20%. Another, which moves 26 atoms, didn't converge there. At the same structures, 94 r²SCAN barriers, none of them O₂'s, differed in VASP by 0.05 eV (root mean square; 4% of their mean), and the oxide ion's by 9%. Against the RPA at the same structures, 131 barriers of F, Cl, N₂ and the oxide ion differed by 8% in r²SCAN, 4% in HSE06, 5% in DD-PBE0 and 14% in HISS (root mean squares, over their mean of 1.3 eV). These defects' prefactors weren't tested, and nor was the harmonic approximation. We know of no measured barrier or rate that is surely this defect's, so these values are unchecked."], "members": [{"member": "In:Ga:Zn = 0:1:2, cooled at 30 K/ps", "note": "Over 5 of 7 sites, with a standard error of about 0.30. Those that have it needn't be typical. At 5 of them, in some method and with electrons at the conduction edge, the defect may sooner change its charge.", "r²SCAN": 1.35, "HSE06": 1.53, "DD-PBE0": 1.54, "HISS": 1.58, "HSE06, relaxed": 1.51}, {"member": "In:Ga:Zn = 1:3:6, cooled at 10 K/ps", "note": "Over 4 of 8 sites, with a standard error of about 0.45. Those that have it needn't be typical. At 4 of them, in some method and with electrons at the conduction edge, the defect may sooner change its charge.", "r²SCAN": 1.72, "HSE06": 1.88, "DD-PBE0": 1.88, "HISS": 1.89, "HSE06, relaxed": 1.84}, {"member": "In:Ga:Zn = 1:1:2, cooled at 30 K/ps", "note": "Over 6 of 8 sites, with a standard error of about 0.18. Those that have it needn't be typical. At 6 of them, in some method and with electrons at the conduction edge, the defect may sooner change its charge.", "r²SCAN": 1.67, "HSE06": 1.85, "DD-PBE0": 1.86, "HISS": 1.96, "HSE06, relaxed": 1.83}, {"member": "In:Ga:Zn = 2:1:2, cooled at 10 K/ps", "note": "Over 4 of 7 sites, with a standard error of about 0.33. Those that have it needn't be typical. At 4 of them, in some method and with electrons at the conduction edge, the defect may sooner change its charge.", "r²SCAN": 1.21, "HSE06": 1.31, "DD-PBE0": 1.31, "HISS": 1.35}, {"member": "In:Ga:Zn = 3:1:2, cooled at 10 K/ps", "note": "Over 4 of 7 sites, with a standard error of about 0.54. Those that have it needn't be typical. At 4 of them, in some method and with electrons at the conduction edge, the defect may sooner change its charge.", "r²SCAN": 1.47, "HSE06": 1.5, "DD-PBE0": 1.5, "HISS": 1.56}], "agreement": {"margin": 0.77, "all methods": {"on_each_member's_sign": {"agree": 5, "disagree": 0}, "on_each_pair's_order": {"agree": 0, "disagree": 0, "too_close_to_tell": 10}}, "HSE06 against r²SCAN": {"on_each_member's_sign": {"agree": 5, "disagree": 0}, "on_each_pair's_order": {"agree": 0, "disagree": 0, "too_close_to_tell": 10}, "mean_difference": 0.13, "mean_absolute_difference_as_percent_of_the_mean_size": 8.8, "mean_absolute_difference_in_changes_between_members_as_percent_of_their_mean_size": null}, "DD-PBE0 against r²SCAN": {"on_each_member's_sign": {"agree": 5, "disagree": 0}, "on_each_pair's_order": {"agree": 0, "disagree": 0, "too_close_to_tell": 10}, "mean_difference": 0.134, "mean_absolute_difference_as_percent_of_the_mean_size": 9.0, "mean_absolute_difference_in_changes_between_members_as_percent_of_their_mean_size": null}, "HISS against r²SCAN": {"on_each_member's_sign": {"agree": 5, "disagree": 0}, "on_each_pair's_order": {"agree": 0, "disagree": 0, "too_close_to_tell": 10}, "mean_difference": 0.184, "mean_absolute_difference_as_percent_of_the_mean_size": 12.4, "mean_absolute_difference_in_changes_between_members_as_percent_of_their_mean_size": null}, "HSE06, relaxed against r²SCAN": {"on_each_member's_sign": {"agree": 3, "disagree": 0}, "on_each_pair's_order": {"agree": 0, "disagree": 0, "too_close_to_tell": 3}, "mean_difference": 0.147, "mean_absolute_difference_as_percent_of_the_mean_size": 9.3, "mean_absolute_difference_in_changes_between_members_as_percent_of_their_mean_size": null}}}, {"quantity": "the mean over sites of log10 of the rate per second of the lowest hop found at charge 0 (O₂ moves to another place), at 400 °C", "methods_and_checks": ["Plane-wave PAW DFT in our DFT code, in periodic amorphous cells of about 72 metal atoms that a learned potential quenched and r²SCAN relaxed. r²SCAN found the structures, and the hybrids are single points there. DD-PBE0 has 1/ε∞ of exact exchange, and HISS is a double range-separated hybrid. Each site is an O that was chosen beside its cell's widest void. \"HSE06, relaxed\" is no single point, but has each structure converged again in HSE06. At each charge DFT relaxed starting structures about the site. Where a first round of those gave a form of the wanted sort, with an even number of electrons, a learned potential proposed more. The lowest form of that sort was taken, which needn't be the lowest in the cell. Where hops were searched, it then settled, step by step, into any lower minimum that it reaches with its charge kept, either over less than 0.2 eV or, if that minimum is no hop away, by a way no higher than its lowest hop. The film wasn't annealed about it. The two added O stay bonded: as a molecule at 0, a superoxide at −1 and a peroxide at −2. Unlike other even forms, the molecule was relaxed with spin, as a triplet, and has to keep at least 1.4 of its spin of 2 on its own atoms. Two separate added O may lie lower, and so may the charge −4, as two oxide ions. The first starts lay within about 3.5 Å of the chosen O, and were followed wherever they relaxed to. No dispersion correction was added, which would lower a molecule's energy in the film. Its turning and rattling are treated as harmonic vibrations, which is crude in a wide void. A hop moves the defect by over 1.5 Å, or changes which anions are bonded to each other. It keeps its charge all the way, and in r²SCAN has a barrier back of at least 0.15 eV. Ways on which the charge leaves for a band weren't aimed at, and don't count. A hop may only cross the void that it's in, and leaving that can take several times as much, so the lowest doesn't show how mobile it is. It starts beside its cell's widest void, so the barriers to leaving that are probably higher than those between narrower places. Only the triplet's moves to other voids were aimed at, and at most sites only to those in which the molecule has at least 1.6 of its spin. That shuts out narrow voids, and any where it shares its spin with the film's O. A way counts if it keeps 1.4 at every minimum, though it may have less at a saddle. Splitting, or bonding to the film's O as a singlet, may be easier. A hop's barrier is r²SCAN's highest saddle over the start, with no zero-point energy or correction for images. Where it has several, those within 0.1 eV of that one were tested too, and some lower ones, as where its prefactor is large. Its rate adds the waiting time over any of them that lengthens the wait by a quarter or more in some method. An untested one may still be the slowest. A rate is along that one way, and counts no time in any minimum but the start. A hop's end may fall further. A single hop may be undone, so these aren't the activation energies of diffusion. A hop is a site's lowest of its sort in r²SCAN, even where the defect would sooner ionise. A site has no value where none of that sort was converged, and may have none where its search suggests a lower one, so those that have one needn't be typical. Nor has it one in a method in which the hop is shallow, with a filled level at its start or a counted saddle over the conduction edge or within 0.3 eV of it. Of a site's hops that end with the same sort of bonds among anions, only the lowest counts, and none does where a lower way was left unjoined. Rates are from harmonic transition-state theory with quantum modes and no thermal expansion, times Skodje and Truhlar's tunnelling factor for a parabolic barrier. A prefactor is one saddle's rate divided by exp(−barrier/kT), so it includes the zero-point energy, which the barrier leaves out. Every method's rate has r²SCAN's prefactor, in which any other mode within 15 cm⁻¹ of zero counts as 15. Two sites that lead to one form and hop count once. The methods share their sites, so they can agree on a difference that is only the sites' scatter. At 14 sites of seven such defects in two compositions, r²SCAN's search was repeated with about twice the starts and paths. Two, of F and Cl in an O's place, found lower starts and hadn't ended. Of the others' 14 lowest barriers, eight stayed within 0.05 eV, and six fell, by 3 to 23%, so a lower hop is often missed. Converged again in cells four times as large, in r²SCAN at the lower cutoff, 13 barriers moved by 0.06 eV (root mean square; 4% of their mean), and one of them by about 20%. Another, which moves 26 atoms, didn't converge there. At the same structures, 94 r²SCAN barriers, none of them O₂'s, differed in VASP by 0.05 eV (root mean square; 4% of their mean), and the oxide ion's by 9%. Against the RPA at the same structures, 131 barriers of F, Cl, N₂ and the oxide ion differed by 8% in r²SCAN, 4% in HSE06, 5% in DD-PBE0 and 14% in HISS (root mean squares, over their mean of 1.3 eV). These defects' prefactors weren't tested, and nor was the harmonic approximation. We know of no measured barrier or rate that is surely this defect's, so these values are unchecked."], "members": [{"member": "In:Ga:Zn = 0:1:2, cooled at 30 K/ps", "note": "Over 5 of 7 sites, with a standard error of about 2.53. Those that have it needn't be typical. At 5 of them, in some method and with electrons at the conduction edge, the defect may sooner change its charge.", "r²SCAN": 1.7, "HSE06": 0.3, "DD-PBE0": 0.2, "HISS": 0.0, "HSE06, relaxed": 0.4}, {"member": "In:Ga:Zn = 1:3:6, cooled at 10 K/ps", "note": "Over 4 of 8 sites, with a standard error of about 3.57. Those that have it needn't be typical. At 4 of them, in some method and with electrons at the conduction edge, the defect may sooner change its charge.", "r²SCAN": -1.9, "HSE06": -3.0, "DD-PBE0": -3.0, "HISS": -3.1, "HSE06, relaxed": -2.7}, {"member": "In:Ga:Zn = 1:1:2, cooled at 30 K/ps", "note": "Over 6 of 8 sites, with a standard error of about 1.56. Those that have it needn't be typical. At 6 of them, in some method and with electrons at the conduction edge, the defect may sooner change its charge.", "r²SCAN": -0.4, "HSE06": -1.7, "DD-PBE0": -1.8, "HISS": -2.5, "HSE06, relaxed": -1.6}, {"member": "In:Ga:Zn = 2:1:2, cooled at 10 K/ps", "note": "Over 4 of 7 sites, with a standard error of about 2.70. Those that have it needn't be typical. At 4 of them, in some method and with electrons at the conduction edge, the defect may sooner change its charge.", "r²SCAN": 2.8, "HSE06": 1.8, "DD-PBE0": 1.7, "HISS": 1.3}], "agreement": {"margin": 5.05, "all methods": {"on_each_member's_sign": {"agree": 0, "disagree": 0, "too_close_to_tell": 4}, "on_each_pair's_order": {"agree": 0, "disagree": 0, "too_close_to_tell": 6}}, "HSE06 against r²SCAN": {"on_each_member's_sign": {"agree": 0, "disagree": 0, "too_close_to_tell": 4}, "on_each_pair's_order": {"agree": 0, "disagree": 0, "too_close_to_tell": 6}, "mean_difference": -1.2, "mean_absolute_difference_as_percent_of_the_mean_size": null, "mean_absolute_difference_in_changes_between_members_as_percent_of_their_mean_size": null}, "DD-PBE0 against r²SCAN": {"on_each_member's_sign": {"agree": 0, "disagree": 0, "too_close_to_tell": 4}, "on_each_pair's_order": {"agree": 0, "disagree": 0, "too_close_to_tell": 6}, "mean_difference": -1.27, "mean_absolute_difference_as_percent_of_the_mean_size": null, "mean_absolute_difference_in_changes_between_members_as_percent_of_their_mean_size": null}, "HISS against r²SCAN": {"on_each_member's_sign": {"agree": 0, "disagree": 0, "too_close_to_tell": 4}, "on_each_pair's_order": {"agree": 0, "disagree": 0, "too_close_to_tell": 6}, "mean_difference": -1.62, "mean_absolute_difference_as_percent_of_the_mean_size": null, "mean_absolute_difference_in_changes_between_members_as_percent_of_their_mean_size": null}, "HSE06, relaxed against r²SCAN": {"on_each_member's_sign": {"agree": 0, "disagree": 0, "too_close_to_tell": 3}, "on_each_pair's_order": {"agree": 0, "disagree": 0, "too_close_to_tell": 3}, "mean_difference": -1.1, "mean_absolute_difference_as_percent_of_the_mean_size": null, "mean_absolute_difference_in_changes_between_members_as_percent_of_their_mean_size": null}}}, {"quantity": "the mean over sites of the level (0/−2) from the conduction edge, in eV", "methods_and_checks": ["Plane-wave PAW DFT in our DFT code, in periodic amorphous cells of about 72 metal atoms that a learned potential quenched and r²SCAN relaxed. r²SCAN found the structures, and the hybrids are single points there. DD-PBE0 has 1/ε∞ of exact exchange, and HISS is a double range-separated hybrid. Each site is an O that was chosen beside its cell's widest void. \"HSE06, relaxed\" is no single point, but has each structure converged again in HSE06. At each charge DFT relaxed starting structures about the site. Where a first round of those gave a form of the wanted sort, with an even number of electrons, a learned potential proposed more. The lowest form of that sort was taken, which needn't be the lowest in the cell. Where hops were searched, it then settled, step by step, into any lower minimum that it reaches with its charge kept, either over less than 0.2 eV or, if that minimum is no hop away, by a way no higher than its lowest hop. The film wasn't annealed about it. The two added O stay bonded: as a molecule at 0, a superoxide at −1 and a peroxide at −2. Unlike other even forms, the molecule was relaxed with spin, as a triplet, and has to keep at least 1.4 of its spin of 2 on its own atoms. Two separate added O may lie lower, and so may the charge −4, as two oxide ions. The first starts lay within about 3.5 Å of the chosen O, and were followed wherever they relaxed to. No dispersion correction was added, which would lower a molecule's energy in the film. Its turning and rattling are treated as harmonic vibrations, which is crude in a wide void. A formation energy has the Fermi level at the same method's conduction edge, counts O from ½O₂ at rest, and has Kumagai and Oba's correction for a charge's images. A level (q/q′) is the Fermi level at which those charges' lowest forms tie. Unless they say otherwise, levels are counted from the same method's conduction edge in the perfect cell, with its atoms at rest, so a positive one is in the band. The valence edge is that cell's highest filled level, and a level under it means that the holes would rather be in the band. Two charges' forms may lie at different places, and what is calculated from both then includes the energy of that move. A site that has no such form, as one that traps nothing, has no value. Two sites that lead to one form count once. The methods share their sites, so they can agree on a difference that is only the sites' scatter. At 30 sites of ten such defects in three compositions, r²SCAN's search was repeated with up to twice the starts and other random shakes. Of their 55 forms, 51 kept their energy within 0.05 eV. The other four differed by 0.3 to 0.5 eV (20 to 35% of r²SCAN's mean gap), two each way, so a search can miss a lower form. In cells four times as large, relaxed again in r²SCAN at the lower cutoff and with no new search, 55 formation energies moved by 0.13 eV, and 39 levels by 0.12 (root mean squares; both about 9% of that gap). Those of charged added O, of two holes and of two trapped electrons moved by up to 0.5. At the same structures, 16 r²SCAN levels differed in VASP by 0.04 eV, and 47 formation energies by 0.08 (root mean squares; 3 and 6% of that gap). From each method's conduction edge, 27 two-electron levels of added O, and of N, F or Cl in an O's place, lay on average 0.60 eV higher in r²SCAN than in the RPA with G₀W₀'s edge, and 0.42 higher in HSE06 (20 and 14% of G₀W₀'s gap). DD-PBE0's and HISS's differed from the RPA's by 2 and 4% of it (root mean squares). No energy or level of this defect in an amorphous film was compared with a measurement, so those and their trends with composition are unchecked. We found no sound measured energy of a peroxide of In, Ga or Zn. In crystals, the enthalpies of making Li₂O₂, SrO₂ and BaO₂ from their metals' oxides and O₂ were compared with measured ones, at 298 K and with r²SCAN's harmonic modes. HSE06's were too high by 0.29 eV for each added O (a root mean square; 49% of their size), which misses our bar of 0.2 eV, DD-PBE0's by 49%, HISS's by 41% and r²SCAN's by 27%. HSE06's changes between metals were off by 17% of the measured changes, within our bar of 50%. HSE06's gap of amorphous InGaZnO₄ is 21% under measured ones, and DD-PBE0's and HISS's are 8 to 9% over."], "members": [{"member": "In:Ga:Zn = 0:1:2, cooled at 30 K/ps", "note": "Over 7 of 7 sites, with a standard error of about 0.04. Hops were searched at 7 sites, which lets a form settle lower.", "r²SCAN": -0.45, "HSE06": -0.7, "DD-PBE0": -1.21, "HISS": -1.12, "HSE06, relaxed": -0.72}, {"member": "In:Ga:Zn = 1:3:6, cooled at 10 K/ps", "note": "Over 8 of 8 sites, with a standard error of about 0.11. Hops were searched at 8 sites, which lets a form settle lower.", "r²SCAN": -0.5, "HSE06": -0.73, "DD-PBE0": -1.18, "HISS": -1.16, "HSE06, relaxed": -0.75}, {"member": "In:Ga:Zn = 1:1:2, cooled at 30 K/ps", "note": "Over 8 of 8 sites, with a standard error of about 0.08. Hops were searched at 8 sites, which lets a form settle lower.", "r²SCAN": -0.38, "HSE06": -0.58, "DD-PBE0": -1.0, "HISS": -0.99, "HSE06, relaxed": -0.61}, {"member": "In:Ga:Zn = 2:1:2, cooled at 10 K/ps", "note": "Over 6 of 7 sites, with a standard error of about 0.10. Hops were searched at 7 sites, which lets a form settle lower.", "r²SCAN": -0.25, "HSE06": -0.45, "DD-PBE0": -0.82, "HISS": -0.89, "HSE06, relaxed": -0.48}, {"member": "In:Ga:Zn = 3:1:2, cooled at 10 K/ps", "note": "Over 7 of 7 sites, with a standard error of about 0.13. Hops were searched at 6 sites, which lets a form settle lower.", "r²SCAN": -0.24, "HSE06": -0.44, "DD-PBE0": -0.78, "HISS": -0.91, "HSE06, relaxed": -0.47}], "agreement": {"margin": 0.18, "all methods": {"on_each_member's_sign": {"agree": 5, "disagree": 0}, "on_each_pair's_order": {"agree": 4, "disagree": 0, "too_close_to_tell": 6}}, "HSE06 against r²SCAN": {"on_each_member's_sign": {"agree": 5, "disagree": 0}, "on_each_pair's_order": {"agree": 4, "disagree": 0, "too_close_to_tell": 6}, "mean_difference": -0.216, "mean_absolute_difference_as_percent_of_the_mean_size": 59.3, "mean_absolute_difference_in_changes_between_members_as_percent_of_their_mean_size": null}, "DD-PBE0 against r²SCAN": {"on_each_member's_sign": {"agree": 5, "disagree": 0}, "on_each_pair's_order": {"agree": 4, "disagree": 0, "too_close_to_tell": 6}, "mean_difference": -0.634, "mean_absolute_difference_as_percent_of_the_mean_size": 174.2, "mean_absolute_difference_in_changes_between_members_as_percent_of_their_mean_size": null}, "HISS against r²SCAN": {"on_each_member's_sign": {"agree": 5, "disagree": 0}, "on_each_pair's_order": {"agree": 4, "disagree": 0, "too_close_to_tell": 6}, "mean_difference": -0.65, "mean_absolute_difference_as_percent_of_the_mean_size": 178.6, "mean_absolute_difference_in_changes_between_members_as_percent_of_their_mean_size": null}, "HSE06, relaxed against r²SCAN": {"on_each_member's_sign": {"agree": 5, "disagree": 0}, "on_each_pair's_order": {"agree": 4, "disagree": 0, "too_close_to_tell": 6}, "mean_difference": -0.242, "mean_absolute_difference_as_percent_of_the_mean_size": 66.5, "mean_absolute_difference_in_changes_between_members_as_percent_of_their_mean_size": null}}}, {"quantity": "the mean over sites of the level (0/−1) from the conduction edge, in eV", "methods_and_checks": ["Plane-wave PAW DFT in our DFT code, in periodic amorphous cells of about 72 metal atoms that a learned potential quenched and r²SCAN relaxed. r²SCAN found the structures, and the hybrids are single points there. DD-PBE0 has 1/ε∞ of exact exchange, and HISS is a double range-separated hybrid. Each site is an O that was chosen beside its cell's widest void. \"HSE06, relaxed\" is no single point, but has each structure converged again in HSE06. At each charge DFT relaxed starting structures about the site. Where a first round of those gave a form of the wanted sort, with an even number of electrons, a learned potential proposed more. The lowest form of that sort was taken, which needn't be the lowest in the cell. Where hops were searched, it then settled, step by step, into any lower minimum that it reaches with its charge kept, either over less than 0.2 eV or, if that minimum is no hop away, by a way no higher than its lowest hop. The film wasn't annealed about it. The two added O stay bonded: as a molecule at 0, a superoxide at −1 and a peroxide at −2. Unlike other even forms, the molecule was relaxed with spin, as a triplet, and has to keep at least 1.4 of its spin of 2 on its own atoms. Two separate added O may lie lower, and so may the charge −4, as two oxide ions. The first starts lay within about 3.5 Å of the chosen O, and were followed wherever they relaxed to. No dispersion correction was added, which would lower a molecule's energy in the film. Its turning and rattling are treated as harmonic vibrations, which is crude in a wide void. A formation energy has the Fermi level at the same method's conduction edge, counts O from ½O₂ at rest, and has Kumagai and Oba's correction for a charge's images. A level (q/q′) is the Fermi level at which those charges' lowest forms tie. Unless they say otherwise, levels are counted from the same method's conduction edge in the perfect cell, with its atoms at rest, so a positive one is in the band. The valence edge is that cell's highest filled level, and a level under it means that the holes would rather be in the band. Two charges' forms may lie at different places, and what is calculated from both then includes the energy of that move. A site that has no such form, as one that traps nothing, has no value. Two sites that lead to one form count once. The methods share their sites, so they can agree on a difference that is only the sites' scatter. At 30 sites of ten such defects in three compositions, r²SCAN's search was repeated with up to twice the starts and other random shakes. Of their 55 forms, 51 kept their energy within 0.05 eV. The other four differed by 0.3 to 0.5 eV (20 to 35% of r²SCAN's mean gap), two each way, so a search can miss a lower form. In cells four times as large, relaxed again in r²SCAN at the lower cutoff and with no new search, 55 formation energies moved by 0.13 eV, and 39 levels by 0.12 (root mean squares; both about 9% of that gap). Those of charged added O, of two holes and of two trapped electrons moved by up to 0.5. At the same structures, 16 r²SCAN levels differed in VASP by 0.04 eV, and 47 formation energies by 0.08 (root mean squares; 3 and 6% of that gap). From each method's conduction edge, 27 two-electron levels of added O, and of N, F or Cl in an O's place, lay on average 0.60 eV higher in r²SCAN than in the RPA with G₀W₀'s edge, and 0.42 higher in HSE06 (20 and 14% of G₀W₀'s gap). DD-PBE0's and HISS's differed from the RPA's by 2 and 4% of it (root mean squares). No energy or level of this defect in an amorphous film was compared with a measurement, so those and their trends with composition are unchecked. We found no sound measured energy of a peroxide of In, Ga or Zn. In crystals, the enthalpies of making Li₂O₂, SrO₂ and BaO₂ from their metals' oxides and O₂ were compared with measured ones, at 298 K and with r²SCAN's harmonic modes. HSE06's were too high by 0.29 eV for each added O (a root mean square; 49% of their size), which misses our bar of 0.2 eV, DD-PBE0's by 49%, HISS's by 41% and r²SCAN's by 27%. HSE06's changes between metals were off by 17% of the measured changes, within our bar of 50%. HSE06's gap of amorphous InGaZnO₄ is 21% under measured ones, and DD-PBE0's and HISS's are 8 to 9% over."], "members": [{"member": "In:Ga:Zn = 0:1:2, cooled at 30 K/ps", "note": "Over 7 of 7 sites, with a standard error of about 0.08. Hops were searched at 7 sites, which lets a form settle lower.", "r²SCAN": -0.47, "HSE06": -0.74, "DD-PBE0": -1.24, "HISS": -1.15, "HSE06, relaxed": -0.75}, {"member": "In:Ga:Zn = 1:3:6, cooled at 10 K/ps", "note": "Over 8 of 8 sites, with a standard error of about 0.11. Hops were searched at 8 sites, which lets a form settle lower.", "r²SCAN": -0.5, "HSE06": -0.76, "DD-PBE0": -1.21, "HISS": -1.17, "HSE06, relaxed": -0.78}, {"member": "In:Ga:Zn = 1:1:2, cooled at 30 K/ps", "note": "Over 8 of 8 sites, with a standard error of about 0.08. Hops were searched at 8 sites, which lets a form settle lower.", "r²SCAN": -0.4, "HSE06": -0.62, "DD-PBE0": -1.03, "HISS": -0.99, "HSE06, relaxed": -0.65}, {"member": "In:Ga:Zn = 2:1:2, cooled at 10 K/ps", "note": "Over 6 of 7 sites, with a standard error of about 0.08. Hops were searched at 7 sites, which lets a form settle lower.", "r²SCAN": -0.32, "HSE06": -0.52, "DD-PBE0": -0.88, "HISS": -0.94, "HSE06, relaxed": -0.54}, {"member": "In:Ga:Zn = 3:1:2, cooled at 10 K/ps", "note": "Over 6 of 7 sites, with a standard error of about 0.18. Hops were searched at 6 sites, which lets a form settle lower.", "r²SCAN": -0.26, "HSE06": -0.46, "DD-PBE0": -0.81, "HISS": -0.93, "HSE06, relaxed": -0.49}], "agreement": {"margin": 0.25, "all methods": {"on_each_member's_sign": {"agree": 5, "disagree": 0}, "on_each_pair's_order": {"agree": 0, "disagree": 0, "too_close_to_tell": 10}}, "HSE06 against r²SCAN": {"on_each_member's_sign": {"agree": 5, "disagree": 0}, "on_each_pair's_order": {"agree": 0, "disagree": 0, "too_close_to_tell": 10}, "mean_difference": -0.23, "mean_absolute_difference_as_percent_of_the_mean_size": 59.0, "mean_absolute_difference_in_changes_between_members_as_percent_of_their_mean_size": null}, "DD-PBE0 against r²SCAN": {"on_each_member's_sign": {"agree": 5, "disagree": 0}, "on_each_pair's_order": {"agree": 0, "disagree": 0, "too_close_to_tell": 10}, "mean_difference": -0.644, "mean_absolute_difference_as_percent_of_the_mean_size": 165.1, "mean_absolute_difference_in_changes_between_members_as_percent_of_their_mean_size": null}, "HISS against r²SCAN": {"on_each_member's_sign": {"agree": 5, "disagree": 0}, "on_each_pair's_order": {"agree": 0, "disagree": 0, "too_close_to_tell": 10}, "mean_difference": -0.646, "mean_absolute_difference_as_percent_of_the_mean_size": 165.6, "mean_absolute_difference_in_changes_between_members_as_percent_of_their_mean_size": null}, "HSE06, relaxed against r²SCAN": {"on_each_member's_sign": {"agree": 5, "disagree": 0}, "on_each_pair's_order": {"agree": 0, "disagree": 0, "too_close_to_tell": 10}, "mean_difference": -0.252, "mean_absolute_difference_as_percent_of_the_mean_size": 64.6, "mean_absolute_difference_in_changes_between_members_as_percent_of_their_mean_size": null}}}, {"quantity": "the mean over sites of the level (−1/−2) from the conduction edge, in eV", "methods_and_checks": ["Plane-wave PAW DFT in our DFT code, in periodic amorphous cells of about 72 metal atoms that a learned potential quenched and r²SCAN relaxed. r²SCAN found the structures, and the hybrids are single points there. DD-PBE0 has 1/ε∞ of exact exchange, and HISS is a double range-separated hybrid. Each site is an O that was chosen beside its cell's widest void. \"HSE06, relaxed\" is no single point, but has each structure converged again in HSE06. At each charge DFT relaxed starting structures about the site. Where a first round of those gave a form of the wanted sort, with an even number of electrons, a learned potential proposed more. The lowest form of that sort was taken, which needn't be the lowest in the cell. Where hops were searched, it then settled, step by step, into any lower minimum that it reaches with its charge kept, either over less than 0.2 eV or, if that minimum is no hop away, by a way no higher than its lowest hop. The film wasn't annealed about it. The two added O stay bonded: as a molecule at 0, a superoxide at −1 and a peroxide at −2. Unlike other even forms, the molecule was relaxed with spin, as a triplet, and has to keep at least 1.4 of its spin of 2 on its own atoms. Two separate added O may lie lower, and so may the charge −4, as two oxide ions. The first starts lay within about 3.5 Å of the chosen O, and were followed wherever they relaxed to. No dispersion correction was added, which would lower a molecule's energy in the film. Its turning and rattling are treated as harmonic vibrations, which is crude in a wide void. A formation energy has the Fermi level at the same method's conduction edge, counts O from ½O₂ at rest, and has Kumagai and Oba's correction for a charge's images. A level (q/q′) is the Fermi level at which those charges' lowest forms tie. Unless they say otherwise, levels are counted from the same method's conduction edge in the perfect cell, with its atoms at rest, so a positive one is in the band. The valence edge is that cell's highest filled level, and a level under it means that the holes would rather be in the band. Two charges' forms may lie at different places, and what is calculated from both then includes the energy of that move. A site that has no such form, as one that traps nothing, has no value. Two sites that lead to one form count once. The methods share their sites, so they can agree on a difference that is only the sites' scatter. At 30 sites of ten such defects in three compositions, r²SCAN's search was repeated with up to twice the starts and other random shakes. Of their 55 forms, 51 kept their energy within 0.05 eV. The other four differed by 0.3 to 0.5 eV (20 to 35% of r²SCAN's mean gap), two each way, so a search can miss a lower form. In cells four times as large, relaxed again in r²SCAN at the lower cutoff and with no new search, 55 formation energies moved by 0.13 eV, and 39 levels by 0.12 (root mean squares; both about 9% of that gap). Those of charged added O, of two holes and of two trapped electrons moved by up to 0.5. At the same structures, 16 r²SCAN levels differed in VASP by 0.04 eV, and 47 formation energies by 0.08 (root mean squares; 3 and 6% of that gap). From each method's conduction edge, 27 two-electron levels of added O, and of N, F or Cl in an O's place, lay on average 0.60 eV higher in r²SCAN than in the RPA with G₀W₀'s edge, and 0.42 higher in HSE06 (20 and 14% of G₀W₀'s gap). DD-PBE0's and HISS's differed from the RPA's by 2 and 4% of it (root mean squares). No energy or level of this defect in an amorphous film was compared with a measurement, so those and their trends with composition are unchecked. We found no sound measured energy of a peroxide of In, Ga or Zn. In crystals, the enthalpies of making Li₂O₂, SrO₂ and BaO₂ from their metals' oxides and O₂ were compared with measured ones, at 298 K and with r²SCAN's harmonic modes. HSE06's were too high by 0.29 eV for each added O (a root mean square; 49% of their size), which misses our bar of 0.2 eV, DD-PBE0's by 49%, HISS's by 41% and r²SCAN's by 27%. HSE06's changes between metals were off by 17% of the measured changes, within our bar of 50%. HSE06's gap of amorphous InGaZnO₄ is 21% under measured ones, and DD-PBE0's and HISS's are 8 to 9% over."], "members": [{"member": "In:Ga:Zn = 0:1:2, cooled at 30 K/ps", "note": "Over 7 of 7 sites, with a standard error of about 0.04. Hops were searched at 7 sites, which lets a form settle lower.", "r²SCAN": -0.44, "HSE06": -0.67, "DD-PBE0": -1.18, "HISS": -1.1, "HSE06, relaxed": -0.69}, {"member": "In:Ga:Zn = 1:3:6, cooled at 10 K/ps", "note": "Over 8 of 8 sites, with a standard error of about 0.14. Hops were searched at 8 sites, which lets a form settle lower.", "r²SCAN": -0.49, "HSE06": -0.71, "DD-PBE0": -1.16, "HISS": -1.14, "HSE06, relaxed": -0.72}, {"member": "In:Ga:Zn = 1:1:2, cooled at 30 K/ps", "note": "Over 8 of 8 sites, with a standard error of about 0.14. Hops were searched at 8 sites, which lets a form settle lower.", "r²SCAN": -0.36, "HSE06": -0.55, "DD-PBE0": -0.97, "HISS": -0.98, "HSE06, relaxed": -0.58}, {"member": "In:Ga:Zn = 2:1:2, cooled at 10 K/ps", "note": "Over 7 of 7 sites, with a standard error of about 0.15. Hops were searched at 7 sites, which lets a form settle lower.", "r²SCAN": -0.14, "HSE06": -0.36, "DD-PBE0": -0.72, "HISS": -0.82, "HSE06, relaxed": -0.38}, {"member": "In:Ga:Zn = 3:1:2, cooled at 10 K/ps", "note": "Over 6 of 7 sites, with a standard error of about 0.16. Hops were searched at 6 sites, which lets a form settle lower.", "r²SCAN": -0.15, "HSE06": -0.32, "DD-PBE0": -0.66, "HISS": -0.78, "HSE06, relaxed": -0.36}], "agreement": {"margin": 0.23, "all methods": {"on_each_member's_sign": {"agree": 3, "disagree": 0, "too_close_to_tell": 2}, "on_each_pair's_order": {"agree": 4, "disagree": 0, "too_close_to_tell": 6}}, "HSE06 against r²SCAN": {"on_each_member's_sign": {"agree": 3, "disagree": 0, "too_close_to_tell": 2}, "on_each_pair's_order": {"agree": 4, "disagree": 0, "too_close_to_tell": 6}, "mean_difference": -0.206, "mean_absolute_difference_as_percent_of_the_mean_size": 65.2, "mean_absolute_difference_in_changes_between_members_as_percent_of_their_mean_size": null}, "DD-PBE0 against r²SCAN": {"on_each_member's_sign": {"agree": 3, "disagree": 0, "too_close_to_tell": 2}, "on_each_pair's_order": {"agree": 4, "disagree": 0, "too_close_to_tell": 6}, "mean_difference": -0.622, "mean_absolute_difference_as_percent_of_the_mean_size": 196.8, "mean_absolute_difference_in_changes_between_members_as_percent_of_their_mean_size": null}, "HISS against r²SCAN": {"on_each_member's_sign": {"agree": 3, "disagree": 0, "too_close_to_tell": 2}, "on_each_pair's_order": {"agree": 4, "disagree": 0, "too_close_to_tell": 6}, "mean_difference": -0.648, "mean_absolute_difference_as_percent_of_the_mean_size": 205.1, "mean_absolute_difference_in_changes_between_members_as_percent_of_their_mean_size": null}, "HSE06, relaxed against r²SCAN": {"on_each_member's_sign": {"agree": 3, "disagree": 0, "too_close_to_tell": 2}, "on_each_pair's_order": {"agree": 4, "disagree": 0, "too_close_to_tell": 6}, "mean_difference": -0.23, "mean_absolute_difference_as_percent_of_the_mean_size": 72.8, "mean_absolute_difference_in_changes_between_members_as_percent_of_their_mean_size": null}}}, {"quantity": "the mean over sites of the correlation energy U, which is the second electron's level less the first's, in eV", "methods_and_checks": ["Plane-wave PAW DFT in our DFT code, in periodic amorphous cells of about 72 metal atoms that a learned potential quenched and r²SCAN relaxed. r²SCAN found the structures, and the hybrids are single points there. DD-PBE0 has 1/ε∞ of exact exchange, and HISS is a double range-separated hybrid. Each site is an O that was chosen beside its cell's widest void. \"HSE06, relaxed\" is no single point, but has each structure converged again in HSE06. At each charge DFT relaxed starting structures about the site. Where a first round of those gave a form of the wanted sort, with an even number of electrons, a learned potential proposed more. The lowest form of that sort was taken, which needn't be the lowest in the cell. Where hops were searched, it then settled, step by step, into any lower minimum that it reaches with its charge kept, either over less than 0.2 eV or, if that minimum is no hop away, by a way no higher than its lowest hop. The film wasn't annealed about it. The two added O stay bonded: as a molecule at 0, a superoxide at −1 and a peroxide at −2. Unlike other even forms, the molecule was relaxed with spin, as a triplet, and has to keep at least 1.4 of its spin of 2 on its own atoms. Two separate added O may lie lower, and so may the charge −4, as two oxide ions. The first starts lay within about 3.5 Å of the chosen O, and were followed wherever they relaxed to. No dispersion correction was added, which would lower a molecule's energy in the film. Its turning and rattling are treated as harmonic vibrations, which is crude in a wide void. A formation energy has the Fermi level at the same method's conduction edge, counts O from ½O₂ at rest, and has Kumagai and Oba's correction for a charge's images. A level (q/q′) is the Fermi level at which those charges' lowest forms tie. Unless they say otherwise, levels are counted from the same method's conduction edge in the perfect cell, with its atoms at rest, so a positive one is in the band. The valence edge is that cell's highest filled level, and a level under it means that the holes would rather be in the band. Two charges' forms may lie at different places, and what is calculated from both then includes the energy of that move. A site that has no such form, as one that traps nothing, has no value. Two sites that lead to one form count once. The methods share their sites, so they can agree on a difference that is only the sites' scatter. At 30 sites of ten such defects in three compositions, r²SCAN's search was repeated with up to twice the starts and other random shakes. Of their 55 forms, 51 kept their energy within 0.05 eV. The other four differed by 0.3 to 0.5 eV (20 to 35% of r²SCAN's mean gap), two each way, so a search can miss a lower form. In cells four times as large, relaxed again in r²SCAN at the lower cutoff and with no new search, 55 formation energies moved by 0.13 eV, and 39 levels by 0.12 (root mean squares; both about 9% of that gap). Those of charged added O, of two holes and of two trapped electrons moved by up to 0.5. At the same structures, 16 r²SCAN levels differed in VASP by 0.04 eV, and 47 formation energies by 0.08 (root mean squares; 3 and 6% of that gap). From each method's conduction edge, 27 two-electron levels of added O, and of N, F or Cl in an O's place, lay on average 0.60 eV higher in r²SCAN than in the RPA with G₀W₀'s edge, and 0.42 higher in HSE06 (20 and 14% of G₀W₀'s gap). DD-PBE0's and HISS's differed from the RPA's by 2 and 4% of it (root mean squares). No energy or level of this defect in an amorphous film was compared with a measurement, so those and their trends with composition are unchecked. We found no sound measured energy of a peroxide of In, Ga or Zn. In crystals, the enthalpies of making Li₂O₂, SrO₂ and BaO₂ from their metals' oxides and O₂ were compared with measured ones, at 298 K and with r²SCAN's harmonic modes. HSE06's were too high by 0.29 eV for each added O (a root mean square; 49% of their size), which misses our bar of 0.2 eV, DD-PBE0's by 49%, HISS's by 41% and r²SCAN's by 27%. HSE06's changes between metals were off by 17% of the measured changes, within our bar of 50%. HSE06's gap of amorphous InGaZnO₄ is 21% under measured ones, and DD-PBE0's and HISS's are 8 to 9% over."], "members": [{"member": "In:Ga:Zn = 0:1:2, cooled at 30 K/ps", "note": "Over 7 of 7 sites, with a standard error of about 0.10. Hops were searched at 7 sites, which lets a form settle lower.", "r²SCAN": 0.03, "HSE06": 0.06, "DD-PBE0": 0.06, "HISS": 0.05, "HSE06, relaxed": 0.06}, {"member": "In:Ga:Zn = 1:3:6, cooled at 10 K/ps", "note": "Over 8 of 8 sites, with a standard error of about 0.14. Hops were searched at 8 sites, which lets a form settle lower.", "r²SCAN": 0.01, "HSE06": 0.05, "DD-PBE0": 0.05, "HISS": 0.04, "HSE06, relaxed": 0.05}, {"member": "In:Ga:Zn = 1:1:2, cooled at 30 K/ps", "note": "Over 8 of 8 sites, with a standard error of about 0.15. Hops were searched at 8 sites, which lets a form settle lower.", "r²SCAN": 0.04, "HSE06": 0.07, "DD-PBE0": 0.06, "HISS": 0.01, "HSE06, relaxed": 0.07}, {"member": "In:Ga:Zn = 2:1:2, cooled at 10 K/ps", "note": "Over 6 of 7 sites, with a standard error of about 0.17. Hops were searched at 7 sites, which lets a form settle lower.", "r²SCAN": 0.15, "HSE06": 0.13, "DD-PBE0": 0.13, "HISS": 0.1, "HSE06, relaxed": 0.12}, {"member": "In:Ga:Zn = 3:1:2, cooled at 10 K/ps", "note": "Over 6 of 7 sites, with a standard error of about 0.19. Hops were searched at 6 sites, which lets a form settle lower.", "r²SCAN": 0.11, "HSE06": 0.14, "DD-PBE0": 0.15, "HISS": 0.15, "HSE06, relaxed": 0.13}], "agreement": {"margin": 0.27, "all methods": {"on_each_member's_sign": {"agree": 0, "disagree": 0, "too_close_to_tell": 5}, "on_each_pair's_order": {"agree": 0, "disagree": 0, "too_close_to_tell": 10}}, "HSE06 against r²SCAN": {"on_each_member's_sign": {"agree": 0, "disagree": 0, "too_close_to_tell": 5}, "on_each_pair's_order": {"agree": 0, "disagree": 0, "too_close_to_tell": 10}, "mean_difference": 0.022, "mean_absolute_difference_as_percent_of_the_mean_size": null, "mean_absolute_difference_in_changes_between_members_as_percent_of_their_mean_size": null}, "DD-PBE0 against r²SCAN": {"on_each_member's_sign": {"agree": 0, "disagree": 0, "too_close_to_tell": 5}, "on_each_pair's_order": {"agree": 0, "disagree": 0, "too_close_to_tell": 10}, "mean_difference": 0.022, "mean_absolute_difference_as_percent_of_the_mean_size": null, "mean_absolute_difference_in_changes_between_members_as_percent_of_their_mean_size": null}, "HISS against r²SCAN": {"on_each_member's_sign": {"agree": 0, "disagree": 0, "too_close_to_tell": 5}, "on_each_pair's_order": {"agree": 0, "disagree": 0, "too_close_to_tell": 10}, "mean_difference": 0.002, "mean_absolute_difference_as_percent_of_the_mean_size": null, "mean_absolute_difference_in_changes_between_members_as_percent_of_their_mean_size": null}, "HSE06, relaxed against r²SCAN": {"on_each_member's_sign": {"agree": 0, "disagree": 0, "too_close_to_tell": 5}, "on_each_pair's_order": {"agree": 0, "disagree": 0, "too_close_to_tell": 10}, "mean_difference": 0.018, "mean_absolute_difference_as_percent_of_the_mean_size": null, "mean_absolute_difference_in_changes_between_members_as_percent_of_their_mean_size": null}}}, {"quantity": "the mean over sites of the formation energy at charge 0, in eV", "methods_and_checks": ["Plane-wave PAW DFT in our DFT code, in periodic amorphous cells of about 72 metal atoms that a learned potential quenched and r²SCAN relaxed. r²SCAN found the structures, and the hybrids are single points there. DD-PBE0 has 1/ε∞ of exact exchange, and HISS is a double range-separated hybrid. Each site is an O that was chosen beside its cell's widest void. \"HSE06, relaxed\" is no single point, but has each structure converged again in HSE06. At each charge DFT relaxed starting structures about the site. Where a first round of those gave a form of the wanted sort, with an even number of electrons, a learned potential proposed more. The lowest form of that sort was taken, which needn't be the lowest in the cell. Where hops were searched, it then settled, step by step, into any lower minimum that it reaches with its charge kept, either over less than 0.2 eV or, if that minimum is no hop away, by a way no higher than its lowest hop. The film wasn't annealed about it. The two added O stay bonded: as a molecule at 0, a superoxide at −1 and a peroxide at −2. Unlike other even forms, the molecule was relaxed with spin, as a triplet, and has to keep at least 1.4 of its spin of 2 on its own atoms. Two separate added O may lie lower, and so may the charge −4, as two oxide ions. The first starts lay within about 3.5 Å of the chosen O, and were followed wherever they relaxed to. No dispersion correction was added, which would lower a molecule's energy in the film. Its turning and rattling are treated as harmonic vibrations, which is crude in a wide void. A formation energy has the Fermi level at the same method's conduction edge, counts O from ½O₂ at rest, and has Kumagai and Oba's correction for a charge's images. A level (q/q′) is the Fermi level at which those charges' lowest forms tie. Unless they say otherwise, levels are counted from the same method's conduction edge in the perfect cell, with its atoms at rest, so a positive one is in the band. The valence edge is that cell's highest filled level, and a level under it means that the holes would rather be in the band. Two charges' forms may lie at different places, and what is calculated from both then includes the energy of that move. A site that has no such form, as one that traps nothing, has no value. Two sites that lead to one form count once. The methods share their sites, so they can agree on a difference that is only the sites' scatter. At 30 sites of ten such defects in three compositions, r²SCAN's search was repeated with up to twice the starts and other random shakes. Of their 55 forms, 51 kept their energy within 0.05 eV. The other four differed by 0.3 to 0.5 eV (20 to 35% of r²SCAN's mean gap), two each way, so a search can miss a lower form. In cells four times as large, relaxed again in r²SCAN at the lower cutoff and with no new search, 55 formation energies moved by 0.13 eV, and 39 levels by 0.12 (root mean squares; both about 9% of that gap). Those of charged added O, of two holes and of two trapped electrons moved by up to 0.5. At the same structures, 16 r²SCAN levels differed in VASP by 0.04 eV, and 47 formation energies by 0.08 (root mean squares; 3 and 6% of that gap). From each method's conduction edge, 27 two-electron levels of added O, and of N, F or Cl in an O's place, lay on average 0.60 eV higher in r²SCAN than in the RPA with G₀W₀'s edge, and 0.42 higher in HSE06 (20 and 14% of G₀W₀'s gap). DD-PBE0's and HISS's differed from the RPA's by 2 and 4% of it (root mean squares). No energy or level of this defect in an amorphous film was compared with a measurement, so those and their trends with composition are unchecked. We found no sound measured energy of a peroxide of In, Ga or Zn. In crystals, the enthalpies of making Li₂O₂, SrO₂ and BaO₂ from their metals' oxides and O₂ were compared with measured ones, at 298 K and with r²SCAN's harmonic modes. HSE06's were too high by 0.29 eV for each added O (a root mean square; 49% of their size), which misses our bar of 0.2 eV, DD-PBE0's by 49%, HISS's by 41% and r²SCAN's by 27%. HSE06's changes between metals were off by 17% of the measured changes, within our bar of 50%. HSE06's gap of amorphous InGaZnO₄ is 21% under measured ones, and DD-PBE0's and HISS's are 8 to 9% over."], "members": [{"member": "In:Ga:Zn = 0:1:2, cooled at 30 K/ps", "note": "Over 7 of 7 sites, with a standard error of about 0.12. Hops were searched at 7 sites, which lets a form settle lower.", "r²SCAN": 0.13, "HSE06": 0.52, "DD-PBE0": 0.5, "HISS": 0.45, "HSE06, relaxed": 0.5}, {"member": "In:Ga:Zn = 1:3:6, cooled at 10 K/ps", "note": "Over 8 of 8 sites, with a standard error of about 0.14. Hops were searched at 8 sites, which lets a form settle lower.", "r²SCAN": 0.4, "HSE06": 0.84, "DD-PBE0": 0.81, "HISS": 0.75, "HSE06, relaxed": 0.82}, {"member": "In:Ga:Zn = 1:1:2, cooled at 30 K/ps", "note": "Over 8 of 8 sites, with a standard error of about 0.15. Hops were searched at 8 sites, which lets a form settle lower.", "r²SCAN": 0.53, "HSE06": 0.96, "DD-PBE0": 0.94, "HISS": 0.85, "HSE06, relaxed": 0.95}, {"member": "In:Ga:Zn = 2:1:2, cooled at 10 K/ps", "note": "Over 6 of 7 sites, with a standard error of about 0.16. Hops were searched at 7 sites, which lets a form settle lower.", "r²SCAN": 0.67, "HSE06": 1.16, "DD-PBE0": 1.14, "HISS": 1.08, "HSE06, relaxed": 1.13}, {"member": "In:Ga:Zn = 3:1:2, cooled at 10 K/ps", "note": "Over 7 of 7 sites, with a standard error of about 0.24. Hops were searched at 6 sites, which lets a form settle lower.", "r²SCAN": 0.76, "HSE06": 1.25, "DD-PBE0": 1.24, "HISS": 1.19, "HSE06, relaxed": 1.23}], "agreement": {"margin": 0.34, "all methods": {"on_each_member's_sign": {"agree": 4, "disagree": 0, "too_close_to_tell": 1}, "on_each_pair's_order": {"agree": 4, "disagree": 0, "too_close_to_tell": 6}}, "HSE06 against r²SCAN": {"on_each_member's_sign": {"agree": 4, "disagree": 0, "too_close_to_tell": 1}, "on_each_pair's_order": {"agree": 4, "disagree": 0, "too_close_to_tell": 6}, "mean_difference": 0.448, "mean_absolute_difference_as_percent_of_the_mean_size": 90.0, "mean_absolute_difference_in_changes_between_members_as_percent_of_their_mean_size": null}, "DD-PBE0 against r²SCAN": {"on_each_member's_sign": {"agree": 4, "disagree": 0, "too_close_to_tell": 1}, "on_each_pair's_order": {"agree": 4, "disagree": 0, "too_close_to_tell": 6}, "mean_difference": 0.428, "mean_absolute_difference_as_percent_of_the_mean_size": 85.9, "mean_absolute_difference_in_changes_between_members_as_percent_of_their_mean_size": null}, "HISS against r²SCAN": {"on_each_member's_sign": {"agree": 4, "disagree": 0, "too_close_to_tell": 1}, "on_each_pair's_order": {"agree": 4, "disagree": 0, "too_close_to_tell": 6}, "mean_difference": 0.366, "mean_absolute_difference_as_percent_of_the_mean_size": 73.5, "mean_absolute_difference_in_changes_between_members_as_percent_of_their_mean_size": null}, "HSE06, relaxed against r²SCAN": {"on_each_member's_sign": {"agree": 4, "disagree": 0, "too_close_to_tell": 1}, "on_each_pair's_order": {"agree": 4, "disagree": 0, "too_close_to_tell": 6}, "mean_difference": 0.428, "mean_absolute_difference_as_percent_of_the_mean_size": 85.9, "mean_absolute_difference_in_changes_between_members_as_percent_of_their_mean_size": null}}}, {"quantity": "the mean over sites of the formation energy at charge −1, in eV", "methods_and_checks": ["Plane-wave PAW DFT in our DFT code, in periodic amorphous cells of about 72 metal atoms that a learned potential quenched and r²SCAN relaxed. r²SCAN found the structures, and the hybrids are single points there. DD-PBE0 has 1/ε∞ of exact exchange, and HISS is a double range-separated hybrid. Each site is an O that was chosen beside its cell's widest void. \"HSE06, relaxed\" is no single point, but has each structure converged again in HSE06. At each charge DFT relaxed starting structures about the site. Where a first round of those gave a form of the wanted sort, with an even number of electrons, a learned potential proposed more. The lowest form of that sort was taken, which needn't be the lowest in the cell. Where hops were searched, it then settled, step by step, into any lower minimum that it reaches with its charge kept, either over less than 0.2 eV or, if that minimum is no hop away, by a way no higher than its lowest hop. The film wasn't annealed about it. The two added O stay bonded: as a molecule at 0, a superoxide at −1 and a peroxide at −2. Unlike other even forms, the molecule was relaxed with spin, as a triplet, and has to keep at least 1.4 of its spin of 2 on its own atoms. Two separate added O may lie lower, and so may the charge −4, as two oxide ions. The first starts lay within about 3.5 Å of the chosen O, and were followed wherever they relaxed to. No dispersion correction was added, which would lower a molecule's energy in the film. Its turning and rattling are treated as harmonic vibrations, which is crude in a wide void. A formation energy has the Fermi level at the same method's conduction edge, counts O from ½O₂ at rest, and has Kumagai and Oba's correction for a charge's images. A level (q/q′) is the Fermi level at which those charges' lowest forms tie. Unless they say otherwise, levels are counted from the same method's conduction edge in the perfect cell, with its atoms at rest, so a positive one is in the band. The valence edge is that cell's highest filled level, and a level under it means that the holes would rather be in the band. Two charges' forms may lie at different places, and what is calculated from both then includes the energy of that move. A site that has no such form, as one that traps nothing, has no value. Two sites that lead to one form count once. The methods share their sites, so they can agree on a difference that is only the sites' scatter. At 30 sites of ten such defects in three compositions, r²SCAN's search was repeated with up to twice the starts and other random shakes. Of their 55 forms, 51 kept their energy within 0.05 eV. The other four differed by 0.3 to 0.5 eV (20 to 35% of r²SCAN's mean gap), two each way, so a search can miss a lower form. In cells four times as large, relaxed again in r²SCAN at the lower cutoff and with no new search, 55 formation energies moved by 0.13 eV, and 39 levels by 0.12 (root mean squares; both about 9% of that gap). Those of charged added O, of two holes and of two trapped electrons moved by up to 0.5. At the same structures, 16 r²SCAN levels differed in VASP by 0.04 eV, and 47 formation energies by 0.08 (root mean squares; 3 and 6% of that gap). From each method's conduction edge, 27 two-electron levels of added O, and of N, F or Cl in an O's place, lay on average 0.60 eV higher in r²SCAN than in the RPA with G₀W₀'s edge, and 0.42 higher in HSE06 (20 and 14% of G₀W₀'s gap). DD-PBE0's and HISS's differed from the RPA's by 2 and 4% of it (root mean squares). No energy or level of this defect in an amorphous film was compared with a measurement, so those and their trends with composition are unchecked. We found no sound measured energy of a peroxide of In, Ga or Zn. In crystals, the enthalpies of making Li₂O₂, SrO₂ and BaO₂ from their metals' oxides and O₂ were compared with measured ones, at 298 K and with r²SCAN's harmonic modes. HSE06's were too high by 0.29 eV for each added O (a root mean square; 49% of their size), which misses our bar of 0.2 eV, DD-PBE0's by 49%, HISS's by 41% and r²SCAN's by 27%. HSE06's changes between metals were off by 17% of the measured changes, within our bar of 50%. HSE06's gap of amorphous InGaZnO₄ is 21% under measured ones, and DD-PBE0's and HISS's are 8 to 9% over."], "members": [{"member": "In:Ga:Zn = 0:1:2, cooled at 30 K/ps", "note": "Over 7 of 7 sites, with a standard error of about 0.14. Hops were searched at 7 sites, which lets a form settle lower.", "r²SCAN": -0.34, "HSE06": -0.22, "DD-PBE0": -0.74, "HISS": -0.7, "HSE06, relaxed": -0.25}, {"member": "In:Ga:Zn = 1:3:6, cooled at 10 K/ps", "note": "Over 8 of 8 sites, with a standard error of about 0.10. Hops were searched at 8 sites, which lets a form settle lower.", "r²SCAN": -0.11, "HSE06": 0.08, "DD-PBE0": -0.39, "HISS": -0.42, "HSE06, relaxed": 0.04}, {"member": "In:Ga:Zn = 1:1:2, cooled at 30 K/ps", "note": "Over 8 of 8 sites, with a standard error of about 0.17. Hops were searched at 8 sites, which lets a form settle lower.", "r²SCAN": 0.14, "HSE06": 0.35, "DD-PBE0": -0.09, "HISS": -0.14, "HSE06, relaxed": 0.3}, {"member": "In:Ga:Zn = 2:1:2, cooled at 10 K/ps", "note": "Over 7 of 7 sites, with a standard error of about 0.14. Hops were searched at 7 sites, which lets a form settle lower.", "r²SCAN": 0.31, "HSE06": 0.6, "DD-PBE0": 0.22, "HISS": 0.11, "HSE06, relaxed": 0.54}, {"member": "In:Ga:Zn = 3:1:2, cooled at 10 K/ps", "note": "Over 6 of 7 sites, with a standard error of about 0.12. Hops were searched at 6 sites, which lets a form settle lower.", "r²SCAN": 0.41, "HSE06": 0.68, "DD-PBE0": 0.32, "HISS": 0.14, "HSE06, relaxed": 0.64}], "agreement": {"margin": 0.24, "all methods": {"on_each_member's_sign": {"agree": 0, "disagree": 0, "too_close_to_tell": 5}, "on_each_pair's_order": {"agree": 7, "disagree": 0, "too_close_to_tell": 3}}, "HSE06 against r²SCAN": {"on_each_member's_sign": {"agree": 2, "disagree": 0, "too_close_to_tell": 3}, "on_each_pair's_order": {"agree": 7, "disagree": 0, "too_close_to_tell": 3}, "mean_difference": 0.216, "mean_absolute_difference_as_percent_of_the_mean_size": 82.4, "mean_absolute_difference_in_changes_between_members_as_percent_of_their_mean_size": 21.9}, "DD-PBE0 against r²SCAN": {"on_each_member's_sign": {"agree": 2, "disagree": 0, "too_close_to_tell": 3}, "on_each_pair's_order": {"agree": 7, "disagree": 0, "too_close_to_tell": 3}, "mean_difference": -0.218, "mean_absolute_difference_as_percent_of_the_mean_size": 83.2, "mean_absolute_difference_in_changes_between_members_as_percent_of_their_mean_size": 42.2}, "HISS against r²SCAN": {"on_each_member's_sign": {"agree": 1, "disagree": 0, "too_close_to_tell": 4}, "on_each_pair's_order": {"agree": 7, "disagree": 0, "too_close_to_tell": 3}, "mean_difference": -0.284, "mean_absolute_difference_as_percent_of_the_mean_size": 108.4, "mean_absolute_difference_in_changes_between_members_as_percent_of_their_mean_size": 18.7}, "HSE06, relaxed against r²SCAN": {"on_each_member's_sign": {"agree": 3, "disagree": 0, "too_close_to_tell": 2}, "on_each_pair's_order": {"agree": 7, "disagree": 0, "too_close_to_tell": 3}, "mean_difference": 0.172, "mean_absolute_difference_as_percent_of_the_mean_size": 65.6, "mean_absolute_difference_in_changes_between_members_as_percent_of_their_mean_size": 18.8}}}, {"quantity": "the mean over sites of the formation energy at charge −2, in eV", "methods_and_checks": ["Plane-wave PAW DFT in our DFT code, in periodic amorphous cells of about 72 metal atoms that a learned potential quenched and r²SCAN relaxed. r²SCAN found the structures, and the hybrids are single points there. DD-PBE0 has 1/ε∞ of exact exchange, and HISS is a double range-separated hybrid. Each site is an O that was chosen beside its cell's widest void. \"HSE06, relaxed\" is no single point, but has each structure converged again in HSE06. At each charge DFT relaxed starting structures about the site. Where a first round of those gave a form of the wanted sort, with an even number of electrons, a learned potential proposed more. The lowest form of that sort was taken, which needn't be the lowest in the cell. Where hops were searched, it then settled, step by step, into any lower minimum that it reaches with its charge kept, either over less than 0.2 eV or, if that minimum is no hop away, by a way no higher than its lowest hop. The film wasn't annealed about it. The two added O stay bonded: as a molecule at 0, a superoxide at −1 and a peroxide at −2. Unlike other even forms, the molecule was relaxed with spin, as a triplet, and has to keep at least 1.4 of its spin of 2 on its own atoms. Two separate added O may lie lower, and so may the charge −4, as two oxide ions. The first starts lay within about 3.5 Å of the chosen O, and were followed wherever they relaxed to. No dispersion correction was added, which would lower a molecule's energy in the film. Its turning and rattling are treated as harmonic vibrations, which is crude in a wide void. A formation energy has the Fermi level at the same method's conduction edge, counts O from ½O₂ at rest, and has Kumagai and Oba's correction for a charge's images. A level (q/q′) is the Fermi level at which those charges' lowest forms tie. Unless they say otherwise, levels are counted from the same method's conduction edge in the perfect cell, with its atoms at rest, so a positive one is in the band. The valence edge is that cell's highest filled level, and a level under it means that the holes would rather be in the band. Two charges' forms may lie at different places, and what is calculated from both then includes the energy of that move. A site that has no such form, as one that traps nothing, has no value. Two sites that lead to one form count once. The methods share their sites, so they can agree on a difference that is only the sites' scatter. At 30 sites of ten such defects in three compositions, r²SCAN's search was repeated with up to twice the starts and other random shakes. Of their 55 forms, 51 kept their energy within 0.05 eV. The other four differed by 0.3 to 0.5 eV (20 to 35% of r²SCAN's mean gap), two each way, so a search can miss a lower form. In cells four times as large, relaxed again in r²SCAN at the lower cutoff and with no new search, 55 formation energies moved by 0.13 eV, and 39 levels by 0.12 (root mean squares; both about 9% of that gap). Those of charged added O, of two holes and of two trapped electrons moved by up to 0.5. At the same structures, 16 r²SCAN levels differed in VASP by 0.04 eV, and 47 formation energies by 0.08 (root mean squares; 3 and 6% of that gap). From each method's conduction edge, 27 two-electron levels of added O, and of N, F or Cl in an O's place, lay on average 0.60 eV higher in r²SCAN than in the RPA with G₀W₀'s edge, and 0.42 higher in HSE06 (20 and 14% of G₀W₀'s gap). DD-PBE0's and HISS's differed from the RPA's by 2 and 4% of it (root mean squares). No energy or level of this defect in an amorphous film was compared with a measurement, so those and their trends with composition are unchecked. We found no sound measured energy of a peroxide of In, Ga or Zn. In crystals, the enthalpies of making Li₂O₂, SrO₂ and BaO₂ from their metals' oxides and O₂ were compared with measured ones, at 298 K and with r²SCAN's harmonic modes. HSE06's were too high by 0.29 eV for each added O (a root mean square; 49% of their size), which misses our bar of 0.2 eV, DD-PBE0's by 49%, HISS's by 41% and r²SCAN's by 27%. HSE06's changes between metals were off by 17% of the measured changes, within our bar of 50%. HSE06's gap of amorphous InGaZnO₄ is 21% under measured ones, and DD-PBE0's and HISS's are 8 to 9% over."], "members": [{"member": "In:Ga:Zn = 0:1:2, cooled at 30 K/ps", "note": "Over 7 of 7 sites, with a standard error of about 0.14. Hops were searched at 7 sites, which lets a form settle lower.", "r²SCAN": -0.77, "HSE06": -0.89, "DD-PBE0": -1.92, "HISS": -1.8, "HSE06, relaxed": -0.93}, {"member": "In:Ga:Zn = 1:3:6, cooled at 10 K/ps", "note": "Over 8 of 8 sites, with a standard error of about 0.16. Hops were searched at 8 sites, which lets a form settle lower.", "r²SCAN": -0.6, "HSE06": -0.63, "DD-PBE0": -1.55, "HISS": -1.56, "HSE06, relaxed": -0.68}, {"member": "In:Ga:Zn = 1:1:2, cooled at 30 K/ps", "note": "Over 8 of 8 sites, with a standard error of about 0.21. Hops were searched at 8 sites, which lets a form settle lower.", "r²SCAN": -0.22, "HSE06": -0.2, "DD-PBE0": -1.06, "HISS": -1.12, "HSE06, relaxed": -0.27}, {"member": "In:Ga:Zn = 2:1:2, cooled at 10 K/ps", "note": "Over 7 of 7 sites, with a standard error of about 0.13. Hops were searched at 7 sites, which lets a form settle lower.", "r²SCAN": 0.17, "HSE06": 0.24, "DD-PBE0": -0.5, "HISS": -0.71, "HSE06, relaxed": 0.16}, {"member": "In:Ga:Zn = 3:1:2, cooled at 10 K/ps", "note": "Over 7 of 7 sites, with a standard error of about 0.14. Hops were searched at 6 sites, which lets a form settle lower.", "r²SCAN": 0.29, "HSE06": 0.38, "DD-PBE0": -0.32, "HISS": -0.63, "HSE06, relaxed": 0.29}], "agreement": {"margin": 0.3, "all methods": {"on_each_member's_sign": {"agree": 2, "disagree": 1, "too_close_to_tell": 2}, "on_each_pair's_order": {"agree": 8, "disagree": 0, "too_close_to_tell": 2}}, "HSE06 against r²SCAN": {"on_each_member's_sign": {"agree": 2, "disagree": 0, "too_close_to_tell": 3}, "on_each_pair's_order": {"agree": 8, "disagree": 0, "too_close_to_tell": 2}, "mean_difference": 0.006, "mean_absolute_difference_as_percent_of_the_mean_size": 16.1, "mean_absolute_difference_in_changes_between_members_as_percent_of_their_mean_size": 18.0}, "DD-PBE0 against r²SCAN": {"on_each_member's_sign": {"agree": 2, "disagree": 0, "too_close_to_tell": 3}, "on_each_pair's_order": {"agree": 8, "disagree": 0, "too_close_to_tell": 2}, "mean_difference": -0.844, "mean_absolute_difference_as_percent_of_the_mean_size": 205.9, "mean_absolute_difference_in_changes_between_members_as_percent_of_their_mean_size": 47.1}, "HISS against r²SCAN": {"on_each_member's_sign": {"agree": 2, "disagree": 0, "too_close_to_tell": 3}, "on_each_pair's_order": {"agree": 8, "disagree": 0, "too_close_to_tell": 2}, "mean_difference": -0.938, "mean_absolute_difference_as_percent_of_the_mean_size": 228.8, "mean_absolute_difference_in_changes_between_members_as_percent_of_their_mean_size": 12.5}, "HSE06, relaxed against r²SCAN": {"on_each_member's_sign": {"agree": 2, "disagree": 0, "too_close_to_tell": 3}, "on_each_pair's_order": {"agree": 8, "disagree": 0, "too_close_to_tell": 2}, "mean_difference": -0.06, "mean_absolute_difference_as_percent_of_the_mean_size": 14.6, "mean_absolute_difference_in_changes_between_members_as_percent_of_their_mean_size": 13.5}}}]}